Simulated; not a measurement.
{"formula": "RbLiSO4", "space_group": "P2_1/c", "property": "elastic stiffness", "method": {"name": "r²SCAN, from the stresses under strains of about 1% with the atoms relaxed, at 0 K", "program": "dft", "known_error": "In our tests of r²SCAN on semiconductors and insulators without moments, the bulk modulus was typically 6% from the measured one (167 crystals), and the shear modulus 4%, mostly too high (57)."}, "notes": ["The constants are the independent ones, in Voigt's notation, with x along a and y in the plane of a and b.", "The first three moduli are a polycrystal's, as Hill's means of Reuss's and Voigt's bounds, and they give the sound speeds and the Debye temperature. The hydrostatic bulk modulus is a single crystal's, in the limit of zero pressure. The minimum conductivity is Cahill's estimate of what vibrations alone would carry in the same solid fully disordered, at high temperature, and isn't the crystal's.", "An elastically stable crystal can still have unstable vibrations.", "The remaining notes are on the crystal's structure and ground state.", "The gap in r²SCAN is typically 20 to 30% too narrow, by our tests."], "structure": {"cell": {"a": 5.278, "b": 8.757, "c": 10.483, "beta": 119.88}, "sites": [["Rb", "4e", 0.0035, 0.0054, 0.2705], ["Li", "4e", 0.3343, 0.6804, 0.591], ["S", "4e", 0.3293, 0.2051, 0.076], ["O", "4e", 0.0444, 0.2353, 0.5503], ["O", "4e", 0.335, 0.0375, 0.0908], ["O", "4e", 0.3673, 0.2476, 0.9495], ["O", "4e", 0.4295, 0.7279, 0.788]], "relaxed_in": "r²SCAN", "starting_structure": "a measured one from the Crystallography Open Database"}, "values": {"bulk_modulus_GPa": 34.4, "shear_modulus_GPa": 14.2, "young_modulus_GPa": 37.5, "poisson_ratio": 0.32, "elastically_stable": true, "elastic_constants_GPa": {"C11": 62.0, "C12": 25.0, "C13": 24.6, "C22": 46.2, "C23": 24.1, "C33": 57.2, "C44": 20.6, "C55": 13.0, "C66": 9.9, "C15": 4.1, "C25": -0.8, "C35": 0.5, "C46": 0.2}, "density_g_per_cm3": 2.98, "hydrostatic_bulk_modulus_GPa": 34.1, "bulk_modulus_bounds_GPa": [34.1, 34.8], "shear_modulus_bounds_GPa": [13.6, 14.8], "universal_anisotropy_index": 0.46, "bulk_over_shear_modulus": 2.42, "young_moduli_along_x_y_z_GPa": [44.1, 31.5, 41.9], "linear_compressibilities_along_x_y_z_per_TPa": [7.55, 12.9, 8.8], "longitudinal_sound_speed_km_per_s": 4.23, "transverse_sound_speed_km_per_s": 2.18, "mean_sound_speed_km_per_s": 2.45, "debye_temperature_K": 295, "minimum_lattice_thermal_conductivity_W_per_m_K": 0.79}, "ground_state": {"method": "r²SCAN", "program": "dft", "energy_above_hull_meV_per_atom": 0, "magnetic_order": "none"}, "run_times": {"this_property": ["r²SCAN relaxation in a fixed cell for the elastic constants, 9 runs (28 atoms, 54 k-points): from 17 s (2 steps) to 40 s (7 steps) on 16 vCPUs (AMD EPYC), summing to 4.2 min."]}}